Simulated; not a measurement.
{"formula": "La2O(CN2)2", "space_group": "C2/c", "property": "Seebeck coefficient against doping and temperature", "of": {"carriers": "holes"}, "method": {"name": "Boltzmann equation at a constant relaxation time, on HSE06's bands with spin–orbit coupling, as our own script fitted them to its levels and r²SCAN's", "program": "The DFT code and BoltzTraP2 26.3.1"}, "notes": ["BoltzTraP2 interpolated the bands from 357 k-points that symmetry leaves distinct, and misses further points near the edges by about 2 meV.", "Each mass is that of one parabolic band with as many holes and the same conductivity or Seebeck coefficient.", "The values without an axis are for grains of all orientations side by side. In so low a symmetry the axes are the conductivity's principal ones, which are found anew at each doping and temperature.", "While one sign of carrier conducts, the coefficient depends on how the relaxation time changes with energy, and not on its length. The second set of values has scattering in proportion to the density of states, which in doped crystals missed measurements by more, nearly always falling short, and sometimes had the wrong sign.", "Doping only moves the Fermi level in the static crystal's bands, which is crude at 10²¹ per cm³. Phonon drag and polarons are left out, and whether the crystal can be so doped or so heated isn't calculated.", "The remaining notes are on the crystal's structure and ground state.", "The gap in r²SCAN is typically 20 to 30% too narrow, by our tests."], "caution": "Some of these results are doubtful; see the notes after them.", "values": {"net_doping_per_cm3": [1e+18, 1e+19, 1e+20, 1e+21], "seebeck_coefficient_microvolt_per_K": {"300 K": [677, 479, 284, 111], "600 K": [758, 560, 362, 171], "900 K": [797, 598, 400, 204]}, "seebeck_coefficient_with_scattering_by_density_of_states_microvolt_per_K": {"300 K": [614, 416, 228, 84], "600 K": [718, 520, 324, 144], "900 K": [765, 566, 369, 177]}, "seebeck_coefficient_by_axis_microvolt_per_K": {"best conducting": {"300 K": [672, 474, 279, 106], "600 K": [750, 552, 354, 163], "900 K": [786, 588, 389, 192]}, "second": {"300 K": [704, 506, 308, 116], "600 K": [767, 568, 370, 174], "900 K": [802, 603, 405, 208]}, "third": {"300 K": [664, 467, 276, 128], "600 K": [777, 579, 383, 198], "900 K": [826, 628, 430, 235]}}, "conductivity_over_relaxation_time_1e18_per_ohm_m_s": {"300 K": [0.015, 0.15, 1.5, 13], "600 K": [0.013, 0.13, 1.3, 12], "900 K": [0.011, 0.11, 1.1, 11]}, "conductivity_over_relaxation_time_by_axis_1e18_per_ohm_m_s": {"best conducting": {"300 K": [0.03, 0.3, 2.9, 25], "600 K": [0.024, 0.24, 2.4, 22], "900 K": [0.02, 0.2, 2.0, 19]}, "second": {"300 K": [0.0083, 0.083, 0.84, 8.6], "600 K": [0.0081, 0.081, 0.81, 7.9], "900 K": [0.0074, 0.074, 0.74, 7.1]}, "third": {"300 K": [0.0073, 0.073, 0.7, 5.9], "600 K": [0.0065, 0.065, 0.65, 6.4], "900 K": [0.0065, 0.065, 0.65, 6.5]}}, "fermi_level_below_the_valence_band_top_eV": {"300 K": [-0.14, -0.08, -0.02, 0.07], "600 K": [-0.34, -0.22, -0.1, 0.05], "900 K": [-0.55, -0.37, -0.19, 0.01]}, "conductivity_mass_in_electron_masses": {"300 K": [1.9, 1.9, 1.9, 2.2], "600 K": [2.2, 2.2, 2.2, 2.3], "900 K": [2.5, 2.5, 2.5, 2.6]}, "seebeck_mass_in_electron_masses": {"300 K": [4.1, 4.1, 4.2, 4.1], "600 K": [3.9, 3.9, 3.9, 3.7], "900 K": [3.5, 3.5, 3.5, 3.3]}, "highest_power_factor_over_relaxation_time_1e10_W_per_m_K2_s": {"300 K": 17, "600 K": 35, "900 K": 45}, "doping_at_that_power_factor_per_cm3": {"300 K": 5e+20, "600 K": 1e+21, "900 K": 1e+21}, "seebeck_coefficient_at_that_power_factor_microvolt_per_K": {"300 K": 153, "600 K": 171, "900 K": 204}, "gap_of_these_bands_eV": 4.53}, "structure": {"cell": {"a": 13.54, "b": 6.262, "c": 6.108, "beta": 104.76}, "sites": [["La", "8f", 0.1006, 0.2146, 0.0754], ["C", "8f", 0.1526, 0.2736, 0.6116], ["O", "4e", 0, 0.9741, 0.25], ["N", "8f", 0.0922, 0.3823, 0.4705], ["N", "8f", 0.2084, 0.1582, 0.7523]], "relaxed_in": "r²SCAN", "starting_structure": "a measured one from the Crystallography Open Database"}, "ground_state": {"method": "r²SCAN", "program": "dft", "energy_above_hull_meV_per_atom": 0, "magnetic_order": "none"}, "notes_on_the_results": {"notes": ["The bands are r²SCAN's, corrected by a fit to HSE06's own levels at 51 k-points. Near the edges the fit misses a point that is left out of it by about 9 meV, on average.", "The bands have a gap of 4.53 eV, against a gap of 3.69 eV in r²SCAN with spin–orbit coupling. HSE06 places f bands only roughly, so these results would be unreliable if the narrow f bands of La lay near a band edge, which this calculation doesn't tell.", "Within 0.3 eV of their top, the valence bands have maxima at the zone-boundary point k = (0.5, 0.5, −0.5) (2 valleys) and at a point near k = (0, 0.53, 0.5) (2 valleys, 0.07 eV lower). Here k is in the reciprocal axes of the conventional cell. Valleys with a barrier of under 15 meV between them count as one.", "The highest power factor is sought among the dopings of 10¹⁷ to 10²¹ per cm³ that give the coefficient the carriers' own sign, and leave the Fermi level within 0.5 eV of the gap. At 600 and 900 K it is still rising at one of those limits."], "on_the_method": {"known_error": "In our only tests with gaps over 1 eV in r²SCAN, on three oxides and TiCoSb, whose gaps reach 2.2 eV, it fell short of all 14 measured coefficients, typically by a third."}}, "run_times": {"this_property": ["r²SCAN+SOC single point with band energies, 7 runs (18 atoms, 48 k-points): from 13 s (bands at 7 k-points) to 66 s (bands at 109 k-points) on 16 vCPUs (AMD EPYC), summing to 4.0 min.", "Gaussian-process model of a hybrid's correction to the bands, 4 runs: 2 to 4 s each on 4 vCPUs (Intel Xeon), summing to 11 s.", "HSE06+SOC single point with band energies, 3 runs (18 atoms, 16 k-points, light settings): from 2.5 min to 3.0 min (both of those: bands at 13 k-points) on 16 vCPUs (AMD EPYC), summing to 8.3 min.", "BoltzTraP2, band interpolation and Boltzmann transport (18 atoms, 12 bands, 357 irreducible k-points): 5 s on 4 vCPUs (Intel Xeon).", "BoltzTraP2, band interpolation and search for valleys (18 atoms, 12 bands, 357 irreducible k-points): 3 s on 4 vCPUs (Intel Xeon).", "Together these used 3.3 vCPU-hours."]}}